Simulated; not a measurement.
{"formula": "Cs3NaV2Cl9", "space_group": "C2/m", "property": "effective masses", "method": {"name": "r²SCAN+U+rVV10 without spin–orbit coupling or phonons, as the bare bands' conductivity masses, averaged over each edge's carriers at 300 K", "program": "The DFT code and BoltzTraP2 26.3.1"}, "notes": ["A carrier's mass is the harmonic mean over directions.", "The distance to the next band is the least at one k-point, among the states within 0.1 eV of the edge.", "The moments are held in their order, which a real crystal may have lost at 300 K. Another order, even of nearly the same energy, can halve or double a heavy mass.", "Values are capped at 50 mₑ. A heavier mass is only rough, and the interpolation's noise can make it far too light.", "These masses can depend strongly on the U, and with the same U two codes differed by a quarter in one of our tests. Real carriers in such a crystal may hop as small polarons, which are left out.", "The remaining notes are on the crystal's structure and ground state.", "In our tests on five chlorides and bromides, the gap in r²SCAN with a U was up to 1.5 eV too narrow.", "r²SCAN+U+rVV10 can choose the wrong magnetic order, or give one to a crystal that really has none.", "With a U, an order of the d orbitals can distort a crystal far more than it really does."], "caution": "Some of these results are doubtful; see the notes after them.", "values": {"electron_mass_mₑ": 26, "electron_masses_by_direction_mₑ": {"at 18° from [101]": 9.8, "along b": "over 50", "along [10−1]": "over 50"}, "electron_density_of_states_mass_mₑ": 11, "effective_density_of_conduction_states_at_300_K_per_cm3": 9.2e+20, "distance_to_the_next_conduction_band_of_its_spin_eV": 1.98, "hole_mass_mₑ": 16, "hole_masses_by_direction_mₑ": {"at 15° from [101]": 6.8, "along b": 44, "at 4° from [10−1]": "over 50"}, "hole_density_of_states_mass_mₑ": 8.7, "effective_density_of_valence_states_at_300_K_per_cm3": 6.5e+20, "distance_to_the_next_valence_band_of_its_spin_eV": 0.42}, "structure": {"cell": {"a": 12.377, "b": 7.21, "c": 8.852, "beta": 90.42}, "sites": [["Cs", "2a", 0, 0, 0], ["Cs", "4i", 0.3322, 0, 0.3408], ["Na", "2c", 0, 0, 0.5], ["V", "4i", 0.3353, 0, 0.8373], ["Cl", "2b", 0, 0.5, 0], ["Cl", "4e", 0.25, 0.25, 0], ["Cl", "4i", 0.176, 0, 0.6847], ["Cl", "8j", 0.0866, 0.2625, 0.3172]], "relaxed_in": "r²SCAN+U+rVV10 (U = 1 eV on V)", "starting_structure": "a calculated one from the Alexandria database"}, "ground_state": {"method": "r²SCAN+U+rVV10", "program": "dft", "energy_above_hull_meV_per_atom": 33, "magnetic_order": "antiferromagnetic"}, "notes_on_the_results": {"notes": ["Electrons: 9.79 mₑ at 18° from [101], 95 along b and 240 along [10−1], with a harmonic mean of 25.7. Their density-of-states mass, with all bands and valleys, is 11.1 mₑ. At the edge's own wavevector, the next band of its spin lies 1.98 eV higher. Among the states within 0.1 eV of the edge, that vertical distance is no smaller.", "Holes: 6.75 mₑ at 15° from [101], 43.9 along b and 65 at 4° from [10−1], with a harmonic mean of 16.1. Their density-of-states mass, with all bands and valleys, is 8.74 mₑ. At the edge's own wavevector, the next band of its spin lies 0.56 eV lower. Among the states within 0.1 eV of the edge, that vertical distance falls to about 0.42 eV.", "The gap of these bands, 0.17 eV, is well under HSE06's, 0.34, but HSE06 can overstate the gaps of such compounds, so either may be the nearer.", "The real crystal may be a metal, without these band edges.", "The magnetic cell is twice as large as the crystal's primitive cell. That folds the bands, so the next band can be the same one, brought from another wavevector.", "The remaining notes are on the crystal's structure and ground state.", "The crystal's relaxation began in space group P-3m1 with 15 atoms in the primitive cell, and didn't keep that symmetry."], "on_the_method": {"known_error": "We have no test on magnets or on bands as narrow as its electrons' and holes', whose masses depend strongly on the functional and the U, and whose real carriers often hop as small polarons."}}, "run_times": {"this_property": ["r²SCAN+U+rVV10 single point with band energies, 4 runs (30 atoms, 144 k-points, spin-polarised): from 61 s (bands at 23 k-points) to 5.0 min (bands at 320 k-points) on 16 vCPUs (Intel Xeon), summing to 12 min.", "BoltzTraP2, band interpolation and Boltzmann transport (30 atoms, 4 bands, 109 irreducible k-points): 3 s on 4 vCPUs (AMD EPYC).", "Together these used 3.2 vCPU-hours."]}}